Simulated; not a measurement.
{"formula": "InTiSnCl6", "space_group": "C2", "property": "orbital make-up of the electronic states", "method": {"name": "r²SCAN+U+rVV10 (U = 1.4 eV on Ti), with Löwdin's projections of the states", "program": "our DFT code", "known_error": "In our tests on eleven compounds of Cr to Ni, VASP's U, which acts on other orbitals than our DFT code's, gave the d states 1 to 9 points more of the valence edge, in one made the lowest empty state another band's, and moved the d states' centre up by up to 0.4 eV and the anion's p down by up to 0.6 in the five where those were compared, while another choice of orbitals often changes a share by 10 to 60% of itself."}, "notes": ["Our DFT code projects the states on free atoms' orbitals, made orthogonal by Löwdin's method, and our own script averages over energy, so counts and shares are approximate.", "A shell's centre is the mean energy of the middle 80% of its filled states, over all its element's atoms, and its marks are the means around their 10% and 90% points. Its count includes its share of the bonds, so a formally empty shell has one too.", "Energies are from the valence-band top, and states are counted down to −17 eV. A shell may have gaps between its marks, so its centre is a mean and needn't be a level. Weight in a distant band can pull a mark far out, and the centre too.", "The U lowers the filled states of the shell that it acts on and raises the empty ones, so these figures depend on its size.", "The shares of the highest filled and the lowest empty state are means over any states that are degenerate with them. Those within 0.3 eV can differ, since a flatter band nearby can outweigh that state.", "The rest of the states lies in shells that aren't named, such as most elements' outer s, or in no orbital, as between the atoms. Most metals' empty p shells aren't projected on, so their neighbours' counts and shares take in part of that weight.", "These states are calculated without spin–orbit coupling, which would split In 5p and Sn 5p.", "The remaining notes are on the crystal's structure and ground state.", "In our tests on five chlorides and bromides, the gap in r²SCAN with a U was up to 1.5 eV too narrow.", "r²SCAN+U+rVV10 can choose the wrong magnetic order, or give one to a crystal that really has none.", "A U can give moments to a compound with one d electron that really has none, as it does the metal SrVO₃, and VO₂, whose ions really pair.", "With a U, an order of the d orbitals can distort a crystal far more than it really does."], "caution": "The crystal's structure or ground state is in some doubt; see the notes after the results.", "values": {"filled_shells": {"In 5s": {"electrons_per_atom": 1.9, "centre_eV": -2.5, "lower_mark_eV": -5.3, "upper_mark_eV": -0.8}, "In 5p": {"electrons_per_atom": 0.7, "centre_eV": null, "lower_mark_eV": null, "upper_mark_eV": -2.0}, "Ti 3d": {"electrons_per_atom": 2.4, "centre_eV": -2.63, "lower_mark_eV": null, "upper_mark_eV": -0.2}, "Sn 5s": {"electrons_per_atom": 1.9, "centre_eV": -5.24, "lower_mark_eV": -8.2, "upper_mark_eV": -1.0}, "Sn 5p": {"electrons_per_atom": 1.4, "centre_eV": null, "lower_mark_eV": null, "upper_mark_eV": -1.9}, "Cl 3p": {"electrons_per_atom": 5.4, "centre_eV": -3.37, "lower_mark_eV": -4.9, "upper_mark_eV": -1.9}}, "shares_within_0.3_eV_of_the_valence_band_top_percent": {"Ti 3d": 63, "Cl 3p": 24, "In 5s": 5, "Sn 5p": 3, "Sn 5s": 3, "In 5p": 1, "the rest": 1}, "shares_within_0.3_eV_of_the_conduction_band_bottom_percent": {"Ti 3d": 85, "Cl 3p": 10, "In 5p": 2, "Sn 5p": 1, "the rest": 2}, "shares_of_the_highest_filled_state_percent": {"Ti 3d": 55, "Cl 3p": 28, "In 5s": 8, "Sn 5p": 4, "Sn 5s": 3, "In 5p": 1, "the rest": 2}, "shares_of_the_lowest_empty_state_percent": {"Ti 3d": 84, "Cl 3p": 7, "In 5p": 4, "Sn 5p": 3, "the rest": 2}, "other_spins_edge_below_the_valence_band_top_eV": 0.55, "other_spins_edge_above_the_conduction_band_bottom_eV": 0.58, "top_and_bottom_have_opposite_spins": false}, "structure": {"cell": {"a": 7.623, "b": 10.672, "c": 6.252, "beta": 93.62}, "sites": [["In", "2a", 0, 0, 0], ["Ti", "2b", 0, 0.3271, 0.5], ["Sn", "2b", 0, 0.6904, 0.5], ["Cl", "4c", 0.1428, 0.4986, 0.7168], ["Cl", "4c", 0.1827, 0.1721, 0.711], ["Cl", "4c", 0.2109, 0.3206, 0.2379]], "relaxed_in": "r²SCAN+U+rVV10 (U = 1.4 eV on Ti)", "starting_structure": "a calculated one from the Alexandria database"}, "ground_state": {"method": "r²SCAN+U+rVV10", "program": "our DFT code", "energy_above_hull_meV_per_atom": 54, "magnetic_order": "ferromagnetic", "kind_of_order_is_decided_in_this_method": false}, "notes_on_the_results": {"notes": ["Part of In 5p lies far down, among the s bands, which pull its lower mark down to −15.7 eV, and can pull its centre too, which comes out at −6.14 eV, so neither is given as a value.", "Part of Sn 5p lies far down, among the s bands, which pull its lower mark down to −15.7 eV, and can pull its centre too, which comes out at −5.60 eV, so neither is given as a value.", "Part of Ti 3d lies far down, among the s bands, which pull its lower mark down to −7.5 eV, so that isn't given as a value.", "The remaining notes are on the crystal's structure and ground state.", "The crystal's relaxation moved far from the starting structure.", "The crystal's relaxation began in space group P312 with 9 atoms in the primitive cell, and didn't keep that symmetry.", "The magnetic order is undecided, since the lowest states are too close to rank with confidence.", "The gap depends on the order: in r²SCAN+U+rVV10 and on the same k-points, another state, with opposed spins and no net moment, has a gap that is 0.13 eV wider.", "The electrons with a U may settle in several states, and this is the lowest that a search found in this cell."]}, "run_times": {"this_property": ["Our DFT code, r²SCAN+U+rVV10 single point with density of states (9 atoms, 4×4×4 k-mesh, 9×9×9 k-mesh for the density of states, spin-polarised): 86 s on 16 vCPUs (Intel Xeon)."]}}